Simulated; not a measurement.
{"formula": "La(SeO3)F", "space_group": "P2_1/c", "property": "elastic stiffness", "method": {"name": "r²SCAN, from the stresses under strains of about 1% with the atoms relaxed, at 0 K", "program": "dft", "known_error": "In our tests of r²SCAN on semiconductors and insulators without moments, the bulk modulus was typically 6% from the measured one (167 crystals), and the shear modulus 4%, mostly too high (57)."}, "notes": ["The constants are the independent ones, in Voigt's notation, with x along a and y in the plane of a and b.", "The first three moduli are a polycrystal's, as Hill's means of Reuss's and Voigt's bounds, and they give the sound speeds and the Debye temperature. The hydrostatic bulk modulus is a single crystal's, in the limit of zero pressure. The minimum conductivity is Cahill's estimate of what vibrations alone would carry in the same solid fully disordered, at high temperature, and isn't the crystal's.", "An elastically stable crystal can still have unstable vibrations.", "The remaining notes are on the crystal's structure and ground state.", "A crystal with this formula and space group has been made, but this one began from another, predicted structure, and needn't have the same arrangement of atoms.", "The gap in r²SCAN is typically 20 to 30% too narrow, by our tests."], "caution": "Some of these results are doubtful; see the notes after them.", "values": {"bulk_modulus_GPa": 54.5, "shear_modulus_GPa": 27.3, "young_modulus_GPa": 70.1, "poisson_ratio": 0.29, "elastically_stable": true, "elastic_constants_GPa": {"C11": 166, "C12": 33.2, "C13": 33.6, "C22": 110, "C23": 20.1, "C33": 96.7, "C44": 18.2, "C55": 20.9, "C66": 23.7, "C15": -3.2, "C25": -11.0, "C35": -18.4, "C46": -7.6}, "density_g_per_cm3": 5.12, "hydrostatic_bulk_modulus_GPa": 48.2, "bulk_modulus_bounds_GPa": [48.2, 60.7], "shear_modulus_bounds_GPa": [22.9, 31.6], "universal_anisotropy_index": 2.2, "bulk_over_shear_modulus": 2.0, "young_moduli_along_x_y_z_GPa": [146, 98.3, 74.6], "linear_compressibilities_along_x_y_z_per_TPa": [2.64, 7.73, 10.4], "longitudinal_sound_speed_km_per_s": 4.21, "transverse_sound_speed_km_per_s": 2.31, "mean_sound_speed_km_per_s": 2.57, "debye_temperature_K": 308, "minimum_lattice_thermal_conductivity_W_per_m_K": 0.79}, "structure": {"cell": {"a": 6.918, "b": 7.191, "c": 7.596, "beta": 102.03}, "sites": [["La", "4e", 0.1521, 0.129, 0.3181], ["Se", "4e", 0.3481, 0.6101, 0.2874], ["O", "4e", 0.1807, 0.0389, 0.6523], ["O", "4e", 0.1817, 0.7113, 0.7804], ["O", "4e", 0.4922, 0.6772, 0.1457], ["F", "4e", 0.1732, 0.1111, 0.0135]], "relaxed_in": "r²SCAN", "starting_structure": "a guess, made by putting other elements into another crystal's structure, and relaxing or resizing it with learned potentials"}, "ground_state": {"method": "r²SCAN", "program": "dft", "energy_above_hull_meV_per_atom": 22, "magnetic_order": "none"}, "notes_on_the_results": {"notes": ["The crystal is so anisotropic that its polycrystal's shear modulus, and what follows from that, is only a rough guide.", "The remaining notes are on the crystal's structure and ground state.", "Another structure of this formula, one from the Materials Project in space group P2_1/c too but with its atoms arranged differently, lies 18 meV per atom below the crystal."]}, "run_times": {"this_property": ["r²SCAN relaxation in a fixed cell for the elastic constants, 9 runs (24 atoms, 60 k-points): from 29 s to 55 s (both of those: 6 steps) on 16 vCPUs (Intel Xeon), summing to 5.4 min."]}}